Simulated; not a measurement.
{"series": "Loss of OMe from Ge(OMe)Z3 as a radical, in the gas", "what_changes": "the ligand Z, which stays", "about": "These values are gathered from the members' own records, and the series may have further members that aren't given here. A pair of members is compared in the methods that have both. The methods disagree on it if two put it in opposite orders, each by more than any stated margin, and it's otherwise too close to tell if one is within that margin. Signs are counted likewise. A percentage is null where the mean size is within the margin. Agreement between methods doesn't show that they're right.", "quantities": [{"quantity": "the reaction's enthalpy at 298 K, in kJ/mol", "methods_and_checks": ["Single points, in Gaussian bases, on PBE0-D3(BJ) structures, with shared vibrational and spin–orbit terms. CCSD(T) is in a triple-zeta basis, with MP2's correction to quadruple zeta. A member may never have been made. The check that follows covers only the members that are marked as within it. On 36 measured main-group bond enthalpies (nearly all to H, halogens or alkyls, and none of them to Ga or In), ωB97M-V is off by a mean of 10 kJ/mol (3.1%), and passes the marks that were set beforehand."], "members": [{"member": "GeH3(OMe) (Z = H)", "ωB97M-V": 353.7, "PBE0-D3(BJ)": 340.8, "r²SCAN-D4": 334.5, "ωB97M(2)": 366.7, "CCSD(T)": 367.5}, {"member": "GeMe3(OMe) (Z = Me)", "ωB97M-V": 384.8, "PBE0-D3(BJ)": 368.6, "r²SCAN-D4": 363.9, "ωB97M(2)": 396.7, "CCSD(T)": 399.1}, {"member": "GeCl3(OMe) (Z = Cl)", "ωB97M-V": 347.6, "PBE0-D3(BJ)": 331.2, "r²SCAN-D4": 325.6, "ωB97M(2)": 366.2, "CCSD(T)": 370.3}, {"member": "Ge(OMe)4 (Z = OMe, methoxo)", "ωB97M-V": 370.4, "PBE0-D3(BJ)": 352.0, "r²SCAN-D4": 341.7, "ωB97M(2)": 384.3, "CCSD(T)": 394.4}], "agreement": {"margin": 4.0, "all methods": {"on_each_member's_sign": {"agree": 4, "disagree": 0}, "on_each_pair's_order": {"agree": 5, "disagree": 0, "too_close_to_tell": 1}}, "PBE0-D3(BJ) against ωB97M-V": {"on_each_member's_sign": {"agree": 4, "disagree": 0}, "on_each_pair's_order": {"agree": 6, "disagree": 0}, "mean_difference": -16.0, "mean_absolute_difference_as_percent_of_the_mean_size": 4.4, "mean_absolute_difference_in_changes_between_members_as_percent_of_their_mean_size": 13.0}, "r²SCAN-D4 against ωB97M-V": {"on_each_member's_sign": {"agree": 4, "disagree": 0}, "on_each_pair's_order": {"agree": 6, "disagree": 0}, "mean_difference": -22.7, "mean_absolute_difference_as_percent_of_the_mean_size": 6.2, "mean_absolute_difference_in_changes_between_members_as_percent_of_their_mean_size": 23.1}, "ωB97M(2) against ωB97M-V": {"on_each_member's_sign": {"agree": 4, "disagree": 0}, "on_each_pair's_order": {"agree": 5, "disagree": 0, "too_close_to_tell": 1}, "mean_difference": 14.3, "mean_absolute_difference_as_percent_of_the_mean_size": 3.9, "mean_absolute_difference_in_changes_between_members_as_percent_of_their_mean_size": 16.4}, "CCSD(T) against ωB97M-V": {"on_each_member's_sign": {"agree": 4, "disagree": 0}, "on_each_pair's_order": {"agree": 5, "disagree": 0, "too_close_to_tell": 1}, "mean_difference": 18.7, "mean_absolute_difference_as_percent_of_the_mean_size": 5.1, "mean_absolute_difference_in_changes_between_members_as_percent_of_their_mean_size": 30.4}}}, {"quantity": "the length of the bond that breaks, in Å", "methods_and_checks": ["Relaxed in PBE0-D3(BJ), in the DFT code. On 33 measured gas-phase bond lengths, PBE0-D3(BJ) is off by a mean of 0.009 Å (0.5%), and passes the marks that were set beforehand."], "members": [{"member": "GeH3(OMe) (Z = H)", "PBE0-D3(BJ)": 1.776}, {"member": "GeMe3(OMe) (Z = Me)", "PBE0-D3(BJ)": 1.792}, {"member": "GeCl3(OMe) (Z = Cl)", "PBE0-D3(BJ)": 1.738}, {"member": "Ge(OMe)4 (Z = OMe, methoxo)", "PBE0-D3(BJ)": 1.749}]}]}